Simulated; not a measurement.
{"formula": "K3B6O10Cl", "space_group": "R3m", "property": "relaxed structure and ground state", "method": {"name": "PBE", "program": "VASP 6.6.1", "in_general": "The crystal is relaxed with density functional theory in VASP, a plane-wave PAW code, using PBE, a GGA functional, with spin. DFT starts from a learned potential's guess (PET-MAD or PET-OMat) where that lies near the starting structure, and from the starting structure too where the guess goes far. A few collinear magnetic orders are tried wherever a moment survives, and the relaxation keeps the starting symmetry unless such an order lowers it. All this is at 0 K, for perfectly ordered crystals, without zero-point energy, spin–orbit coupling, a Hubbard U or long-range dispersion forces. VASP gives the energies, forces and stresses, and our own optimiser moves the atoms and the cell, with the stress corrected for the finite cutoff."}, "structure": {"cell": {"a": 10.164, "c": 9.069}, "sites": [["K", "9b", 0.1543, 0.8457, 0], ["B", "9b", 0.1496, 0.8504, 0.5533], ["B", "9b", 0.2457, 0.7543, 0.3364], ["O", "3a", 0, 0, 0.6649], ["O", "9b", 0.2209, 0.7791, 0.49], ["O", "18c", 0.1003, 0.4327, 0.2575], ["Cl", "3a", 0, 0, 0.201]], "relaxed_in": "PBE", "starting_structure": "a measured one from the Crystallography Open Database", "before_relaxation": {"space_group": "R3m", "cell": {"a": 10.062, "c": 8.836}, "sites": [["K", "9b", 0.1538, 0.8462, 0], ["B", "9b", 0.1508, 0.8492, 0.5546], ["B", "9b", 0.2459, 0.7541, 0.336], ["O", "3a", 0, 0, 0.6602], ["O", "9b", 0.2232, 0.7768, 0.4936], ["O", "18c", 0.0991, 0.4316, 0.2577], ["Cl", "3a", 0, 0, 0.2112]]}}, "values": {"volume_Å3_per_atom": 13.52, "density_g_per_cm3": 2.32, "formation_energy_eV_per_atom": -2.374, "band_gap_eV": 5.38, "least_direct_gap_eV": 5.38, "magnetic_order": "none"}, "measured": ["Measured at an unlisted temperature: a = 10.062 Å and c = 8.836 Å (Wu et al., Journal of the American Chemical Society, 2011; COD 4106144). The relaxed volume is 4.7% larger. In the measured cell, the relaxed fractional coordinates put every atom within 0.09 Å of its measured place."], "notes_on_the_results": {"notes": ["Relaxed K₃B₆O₁₀Cl: space group R3m, 20 atoms in the primitive cell, 13.52 Å³ per atom, 2.32 g/cm³", "Neighbours: K has 6 O (2 at 2.80, 2 at 2.83 and 2 at 2.91 Å) and 2 Cl at 3.27 and 3.37 Å. B1 has 3 O (2 at 1.37 and 1 at 1.38 Å). B2 has 4 O (1 at 1.46, 2 at 1.47 and 1 at 1.54 Å). O1 has 3 B at 1.54 Å. O2 and O3 have 2 B at 1.37 to 1.47 Å (125 to 132° apart) and 2 K at 2.80 to 2.91 Å. Cl has 6 K (3 at 3.27 and 3 at 3.37 Å). The shortest K–B distance is 3.18 Å.", "Formation energy: −2.374 eV per atom, from bcc K (space group Im-3m), α-rhombohedral B (space group R-3m), O₂ molecules and Cl₂ molecules.", "Magnetism: no moments survive from a start with parallel spins.", "Band gap (PBE): 5.38 eV, direct, at Γ."]}, "run_times": {"this_calculation": ["VASP, PBE single point, 2 runs (20 atoms): 35 s (100 k-points) and 1.9 min (3×3×3 k-mesh, spin-polarised, light settings) on 32 vCPUs (Intel Xeon).", "The learned potential PET-OMat, finite-difference Hessian to precondition DFT's relaxation (20 atoms): 10 s on 4 vCPUs (Intel Xeon).", "VASP, PBE relaxation (20 atoms, 3×3×3 k-mesh, 4 steps): 65 s on 32 vCPUs (AMD EPYC).", "VASP, PBE single point with band energies (20 atoms, 54 k-points, bands at 42 k-points): 49 s on 32 vCPUs (Intel Xeon).", "Together these used 2.4 vCPU-hours."]}}